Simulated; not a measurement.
{"formula": "Y2CoC4", "space_group": "Ibam", "property": "Bader charges", "method": {"name": "r²SCAN, with Bader's analysis of the density", "program": "our DFT code", "known_error": "In our tests on over 100 crystals, our DFT code's and VASP's mean charges of an element differed by 0.01 e in the median, and by about 0.3 e at most, in perchlorates, where our DFT code's match a calculation with all the electrons."}, "notes": ["Sites are numbered by element in the order of the structure's list, and are given only where an element's atoms differ by 0.05 e or more.", "A Bader charge is not an oxidation state: in a salt it's usually smaller, and in an alloy it also counts how the atoms share the space.", "Our own script averages the atoms' charges, and gives any maximum of the density on a bond between two like atoms of a non-metal or metalloid to those atoms.", "Electrons between the atoms, as in an electride, count as an atom's unless the density has a maximum there.", "The remaining notes are on the crystal's structure and ground state.", "r²SCAN puts the magnetic metals Cr, Fe and Co too low in energy beside many of their compounds, so one that has been made can seem unstable, most of all where that element is among its competing phases.", "r²SCAN can give a metal moments that are too large, or that the real one lacks, and can choose the wrong order."], "structure": {"cell": {"a": 7.432, "b": 9.656, "c": 5.033}, "sites": [["Y", "8j", 0.1606, 0.3556, 0], ["Co", "4a", 0, 0, 0.25], ["C", "8j", 0.161, 0.6269, 0], ["C", "8j", 0.1678, 0.0795, 0]], "relaxed_in": "r²SCAN", "starting_structure": "a calculated one, made by putting other elements into a structure from the Materials Project or the Crystallography Open Database and relaxing it with the learned potential PET-OMat"}, "values": {"mean_charges_e": {"Y": 1.89, "Co": 0.48, "C": -1.06}, "charges_of_unlike_sites_e": {"C1": -1.2, "C2": -0.92}, "mean_basin_volumes_Å3": {"Y": 13.8, "Co": 11.7, "C": 12.8}}, "ground_state": {"method": "r²SCAN", "program": "our DFT code", "energy_above_hull_meV_per_atom": 30, "magnetic_order": "ferromagnetic"}, "run_times": {"this_property": ["Our DFT code, r²SCAN single point with Bader charges (14 atoms, 640 k-points, spin-polarised): 40 s on 16 vCPUs (AMD EPYC)."]}}